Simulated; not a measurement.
{"formula": "Ca2La2Sb2N", "space_group": "I4/mmm", "property": "orbital make-up of the electronic states", "method": {"name": "r²SCAN+rVV10, with Löwdin's projections of the states", "program": "our DFT code", "known_error": "In our tests on 61 crystals, our DFT code and VASP agreed within 0.05 eV on a centre and 1 point on a share nine times in ten, but another choice of orbitals often changes a share by 10 to 60% of itself, and typically moves a centre by 0.1 eV, or by 0.3 for an early metal's d and 0.7 for a metal's p."}, "notes": ["Our DFT code projects the states on free atoms' orbitals, made orthogonal by Löwdin's method, and our own script averages over energy, so counts and shares are approximate.", "A shell's centre is the mean energy of the middle 80% of its filled states, over all its element's atoms, and its marks are the means around their 10% and 90% points. Its count includes its share of the bonds, so a formally empty shell has one too.", "What a shell has below the lowest energy that is counted, as in the 2s bands of N, O and F, is left out, so its count can be short.", "Energies are from the Fermi level, and states are counted down to −12 eV, or −17 for Sb 5s. A shell may have gaps between its marks, so its centre is a mean and needn't be a level. Weight in a distant band can pull a mark far out, and the centre too.", "Densities of states are of both spins, and are converged to about 5%, except beside narrow peaks and in dips. Those at the Fermi level are averaged over about 0.1 eV, so beside a steep edge they take in its tail.", "The rest of the states lies in shells that aren't named, such as most elements' outer s, or in no orbital, as between the atoms. Most metals' empty p shells aren't projected on, so their neighbours' counts and shares take in part of that weight.", "The empty d shell of Ca is projected on for the shares, and not for the counts.", "The d shells of Ca and La are wide enough to take in part of the neighbours' states, so their weight in the filled states and at the Fermi level can be too high.", "The f shell of La is empty in the free atom, so its count is mixed in from other states, and its weight in the filled states and at the Fermi level depends much on the projection.", "These states are calculated without spin–orbit coupling, which would split Sb 5p."], "values": {"filled_shells": {"La 5d": {"electrons_per_atom": 2.0, "centre_eV": -2.63, "lower_mark_eV": -6.4, "upper_mark_eV": -0.2}, "La 4f": {"electrons_per_atom": 0.2, "centre_eV": -2.28, "lower_mark_eV": -3.9, "upper_mark_eV": -0.4}, "Sb 5s": {"electrons_per_atom": 1.6, "centre_eV": -9.58, "lower_mark_eV": -9.8, "upper_mark_eV": -9.3}, "Sb 5p": {"electrons_per_atom": 4.2, "centre_eV": -2.74, "lower_mark_eV": -3.8, "upper_mark_eV": -2.0}, "N 2p": {"electrons_per_atom": 4.5, "centre_eV": -3.01, "lower_mark_eV": -4.0, "upper_mark_eV": -2.2}}, "states_at_the_fermi_level_per_eV_per_atom": 0.47, "mean_states_per_eV_per_atom_in_ranges_from_the_fermi_level": {"−1.5 to 0 eV": 0.1, "−0.3 to 0 eV": 0.36, "0 to 0.3 eV": 0.51, "0 to 1.5 eV": 1.1}, "shares_at_the_fermi_level_percent": {"La 5d": 73, "Ca 3d": 10, "La 4f": 6, "Sb 5p": 3, "N 2p": 3, "the rest": 5}, "states_at_the_fermi_level_per_eV_per_atom_of_its_element": {"Ca 3d": 0.17, "La 5d": 1.2, "La 4f": 0.1, "Sb 5s": 0.002, "Sb 5p": 0.051, "N 2p": 0.09}}, "structure": {"cell": {"a": 4.782, "c": 16.461}, "sites": [["Ca", "4c", 0, 0.5, 0], ["La", "4e", 0, 0, 0.1576], ["Sb", "4e", 0, 0, 0.3615], ["N", "2a", 0, 0, 0]], "relaxed_in": "r²SCAN+rVV10", "starting_structure": "a calculated one from the Alexandria database"}, "ground_state": {"method": "r²SCAN+rVV10", "program": "our DFT code", "energy_above_hull_meV_per_atom": 0, "magnetic_order": "none"}, "notes_on_the_results": {"notes": ["Within 1.5 eV of the Fermi level the density of states, per eV and atom and averaged over about 0.1 eV, is highest (5.21) at the upper end of that range. Within 1.5 eV of the Fermi level it is lowest (0.004) at −1.15 eV."]}, "run_times": {"this_property": ["Our DFT code, r²SCAN+rVV10 single point with density of states, 2 runs (7 atoms, 8×8×8 k-mesh, 14×14×14 k-mesh for the density of states): 19 to 20 s each on 16 vCPUs (AMD EPYC).", "Of these, the runs added for the analysis of the shells (methods run: r²SCAN+rVV10) used 5.3 vCPU-minutes.", "Of these, the runs added for the analysis of the Fermi level (methods run: r²SCAN+rVV10) used 5.1 vCPU-minutes.", "A calculation may also rest on runs that weren't added for it."]}}